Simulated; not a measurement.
{"formula": "Nb6VCr", "space_group": "I4/mmm", "property": "orbital make-up of the electronic states", "method": {"name": "r²SCAN, with Löwdin's projections of the states", "program": "our DFT code", "known_error": "In our tests on 61 crystals, our DFT code and VASP agreed within 0.05 eV on a centre and 1 point on a share nine times in ten, but another choice of orbitals often changes a share by 10 to 60% of itself, and typically moves a centre by 0.1 eV, or by 0.3 for an early metal's d and 0.7 for a metal's p."}, "notes": ["Our DFT code projects the states on free atoms' orbitals, made orthogonal by Löwdin's method, and our own script averages over energy, so counts and shares are approximate.", "A shell's centre is the mean energy of the middle 80% of its filled states, over all its element's atoms, and its marks are the means around their 10% and 90% points. Its count includes its share of the bonds, so a formally empty shell has one too.", "Energies are from the Fermi level, and states are counted down to −17 eV. A shell may have gaps between its marks, so its centre is a mean and needn't be a level. Weight in a distant band can pull a mark far out, and the centre too.", "Densities of states are of both spins, and are converged to about 5%, except beside narrow peaks and in dips. Those at the Fermi level are averaged over about 0.1 eV, so beside a steep edge they take in its tail.", "The rest of the states lies in shells that aren't named, such as most elements' outer s, or in no orbital, as between the atoms. Most metals' empty p shells aren't projected on, so their neighbours' counts and shares take in part of that weight.", "The remaining notes are on the crystal's structure and ground state.", "r²SCAN puts the magnetic metals Cr, Fe and Co too low in energy beside many of their compounds, so one that has been made can seem unstable, most of all where that element is among its competing phases.", "r²SCAN can give a metal moments that are too large, or that the real one lacks, and can choose the wrong order."], "values": {"filled_shells": {"Nb 4d": {"electrons_per_atom": 4.3, "centre_eV": -1.83, "lower_mark_eV": -3.4, "upper_mark_eV": -0.4}, "V 3d": {"electrons_per_atom": 3.8, "centre_eV": -1.53, "lower_mark_eV": -3.1, "upper_mark_eV": -0.3}, "Cr 3d": {"electrons_per_atom": 5.0, "centre_eV": -1.84, "lower_mark_eV": -3.1, "upper_mark_eV": -0.4}}, "states_at_the_fermi_level_per_eV_per_atom": 1.12, "mean_states_per_eV_per_atom_in_ranges_from_the_fermi_level": {"−1.5 to 0 eV": 1.32, "−0.3 to 0 eV": 1.34, "0 to 0.3 eV": 0.95, "0 to 1.5 eV": 0.81}, "shares_at_the_fermi_level_percent": {"Nb 4d": 59, "V 3d": 15, "Cr 3d": 14, "the rest": 12}, "states_at_the_fermi_level_per_eV_per_atom_of_its_element": {"Nb 4d": 0.89, "V 3d": 1.31, "Cr 3d": 1.22}}, "structure": {"cell": {"a": 4.602, "c": 12.761}, "sites": [["Nb", "4e", 0, 0, 0.2496], ["Nb", "8g", 0, 0.5, 0.1204], ["V", "2a", 0, 0, 0], ["Cr", "2b", 0, 0, 0.5]], "relaxed_in": "r²SCAN", "starting_structure": "a calculated one from the Alexandria database"}, "ground_state": {"method": "r²SCAN", "program": "our DFT code", "energy_above_hull_meV_per_atom": 89, "magnetic_order": "ferrimagnetic"}, "notes_on_the_results": {"notes": ["Within 1.5 eV of the Fermi level the density of states, per eV and atom and averaged over about 0.1 eV, is highest (1.45) at −1.05 eV. Within 1.5 eV of the Fermi level it is lowest (0.59) at +0.75 eV."]}, "run_times": {"this_property": ["Our DFT code, r²SCAN single point with density of states (8 atoms, 8×8×8 k-mesh, 15×15×15 k-mesh for the density of states, spin-polarised): 53 s on 16 vCPUs (AMD EPYC)."]}}